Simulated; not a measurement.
{"series": "The residual resistivity of aluminides with Hf on sites of Al, about 12 for each 100 of all the crystal's sites", "what_changes": "the host", "about": "These values are gathered from the members' own records, and the series may have further members that aren't given here. A pair of members is compared in the methods that have both. The methods disagree on it if two put it in opposite orders, each by more than any stated margin, and it's otherwise too close to tell if one is within that margin. Signs are counted likewise. A percentage is null where the mean size is within the margin. Agreement between methods doesn't show that they're right.", "quantities": [{"quantity": "the residual resistivity, in µΩ·cm", "methods_and_checks": ["The Kubo–Greenwood formula on plane-wave DFT in VASP, with our own extrapolation from an added scattering rate η to none, in three random supercells of about 200 sites, with their atoms at rest after relaxations by a learned potential and then PBEsol. The cells' scatter leaves a value unsure by several per cent or more, in all the methods alike, so close members' order is unsure. We didn't calculate whether a crystal would hold so much disorder. We compared about 680 of our results with about 3 defects for each 100 sites, in PBEsol, with the dilute limit by another method and program, which they needn't match exactly. In hosts with ample carriers, about 530 defects with no spin gave a median of 0.99 times that limit, with four fifths between 0.78 and 1.22 times, and all between 0.3 and 2.5. Another 70 weak scatterers, whose limit is under 5 µΩ·cm, gave 0.8 to 2.3 times, and 34 that were run with spin 0.2 to 1.9. In semimetals and other hosts with few carriers, 46 gave 0.1 to 3.3 times. That leaves out the cases that we call unresolved and ten whose guests lay in another place, and no larger amount was compared. The functionals share these errors, so their spread is no bound on them. This method narrowly passed its lab check on crystals. r²SCAN (or PBEsol, for three with moments) was off by a factor of 1.32 on average, where our limit for passing is 1.35, against the measured residual resistivities of 21 crystals with 2 to 26% of vacancies or solutes. It gave 0.6 to 1.3 times the measured value, but 3.5 times for one nitride whose perfect crystal is unstable. It put in the right order all ten pairs that differ only in amount, and whose measured values differ by over 20%. None had interstitials or exchanged atoms, and none was of NiAl, TiN, Ru, Mo, Rh or Ir."], "members": [{"member": "CuAl2 (θ phase), with 11.9 for each 100 of all its sites, which is 18% of its Al sites", "r²SCAN": 102.0, "PBEsol": 97.5, "LDA": 97.1}, {"member": "NiAl (CsCl type), with 11.8 for each 100 of all its sites, which is 24% of its Al sites", "note": "A relaxation stopped early, with forces of up to 0.10 eV/Å and pressures of up to 0.4 GPa.", "r²SCAN": 74.4, "PBEsol": 75.0, "LDA": 75.9}, {"member": "RuAl (CsCl type), with 11.8 for each 100 of all its sites, which is 24% of its Al sites", "r²SCAN": 40.4, "PBEsol": 41.7, "LDA": 42.2}], "agreement": {"margin": 2.0, "all methods": {"on_each_member's_sign": {"agree": 3, "disagree": 0}, "on_each_pair's_order": {"agree": 3, "disagree": 0}}, "PBEsol against r²SCAN": {"on_each_member's_sign": {"agree": 3, "disagree": 0}, "on_each_pair's_order": {"agree": 3, "disagree": 0}, "mean_difference": -0.867, "mean_absolute_difference_as_percent_of_the_mean_size": 3.0, "mean_absolute_difference_in_changes_between_members_as_percent_of_their_mean_size": 9.4}, "LDA against r²SCAN": {"on_each_member's_sign": {"agree": 3, "disagree": 0}, "on_each_pair's_order": {"agree": 3, "disagree": 0}, "mean_difference": -0.533, "mean_absolute_difference_as_percent_of_the_mean_size": 3.8, "mean_absolute_difference_in_changes_between_members_as_percent_of_their_mean_size": 10.9}}}]}